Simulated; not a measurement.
{"formula": "ZnS", "space_group": "R3m", "property": "Seebeck coefficient against doping and temperature", "of": {"carriers": "holes"}, "method": {"name": "Boltzmann equation at a constant relaxation time, on HSE06's bands with spin–orbit coupling, as our own script fitted them to its levels and r²SCAN's", "program": "The DFT code and BoltzTraP2 26.3.1", "known_error": "In our only tests with gaps over 1 eV in r²SCAN, on three oxides and TiCoSb, whose gaps reach 2.2 eV, it fell short of all 14 measured coefficients, typically by a third. Our checks add no k-points between the lines that a note describes, so a value can occasionally be off by several times what they show, above all where many bands cross near an edge, as in a supercell."}, "notes": ["Each mass is that of one parabolic band with as many holes and the same conductivity or Seebeck coefficient.", "The values without an axis are for grains of all orientations side by side.", "While one sign of carrier conducts, the coefficient depends on how the relaxation time changes with energy, and not on its length. The second set of values has scattering in proportion to the density of states, which in doped crystals missed measurements by more, nearly always falling short, and sometimes had the wrong sign.", "Doping only moves the Fermi level in the static crystal's bands, which is crude at 10²¹ per cm³. Phonon drag and polarons are left out, and whether the crystal can be so doped or so heated isn't calculated.", "The remaining notes are on the crystal's structure and ground state.", "The gap in r²SCAN is typically 20 to 30% too narrow, by our tests."], "caution": "Some of these results are doubtful; see the notes after them.", "values": {"net_doping_per_cm3": [1e+18, 1e+19, 1e+20, 1e+21], "seebeck_coefficient_microvolt_per_K": {"300 K": [542, 347, 171, 59], "600 K": [655, 458, 267, 108], "900 K": [717, 519, 324, 148]}, "seebeck_coefficient_with_scattering_by_density_of_states_microvolt_per_K": {"300 K": [451, 262, 109, 37], "600 K": [575, 378, 196, 70], "900 K": [644, 446, 255, 100]}, "seebeck_coefficient_by_axis_microvolt_per_K": {"a": {"300 K": [540, 345, 170, 61], "600 K": [654, 457, 266, 110], "900 K": [718, 520, 324, 150]}, "c": {"300 K": [549, 353, 174, null], "600 K": [657, 460, 268, null], "900 K": [null, null, null, null]}}, "conductivity_over_relaxation_time_1e18_per_ohm_m_s": {"300 K": [0.026, 0.25, 2.5, 24], "600 K": [0.024, 0.24, 2.4, 23], "900 K": [0.023, 0.23, 2.3, 22]}, "conductivity_over_relaxation_time_by_axis_1e18_per_ohm_m_s": {"a": {"300 K": [0.029, 0.28, 2.8, 26], "600 K": [0.027, 0.27, 2.6, 25], "900 K": [0.026, 0.26, 2.6, 25]}, "c": {"300 K": [0.019, 0.19, 1.9, null], "600 K": [0.019, 0.19, 1.9, null], "900 K": [null, null, null, null]}}, "fermi_level_below_the_valence_band_top_eV": {"300 K": [-0.09, -0.03, 0.05, 0.21], "600 K": [-0.25, -0.13, 0.0, 0.2], "900 K": [-0.43, -0.25, -0.06, 0.18]}, "conductivity_mass_in_electron_masses": {"300 K": [1.1, 1.1, 1.1, 1.2], "600 K": [1.2, 1.2, 1.2, 1.2], "900 K": [1.2, 1.2, 1.2, 1.3]}, "seebeck_mass_in_electron_masses": {"300 K": [1.5, 1.5, 1.6, 2.0], "600 K": [1.8, 1.8, 1.8, 2.0], "900 K": [1.9, 1.9, 1.9, 2.0]}, "highest_power_factor_over_relaxation_time_1e10_W_per_m_K2_s": {"300 K": 9.3, "600 K": 27, "900 K": 49}, "doping_at_that_power_factor_per_cm3": {"300 K": 6e+20, "600 K": 7e+20, "900 K": 1e+21}, "seebeck_coefficient_at_that_power_factor_microvolt_per_K": {"300 K": 82, "600 K": 126, "900 K": 148}, "with_a_coefficient_of_at_least_100_microvolt_per_K": {"highest_power_factor_over_relaxation_time_1e10_W_per_m_K2_s": {"300 K": 8.9}, "doping_at_that_power_factor_per_cm3": {"300 K": 4e+20}, "seebeck_coefficient_at_that_power_factor_microvolt_per_K": {"300 K": 101}}, "gap_of_these_bands_eV": 3.4}, "structure": {"cell": {"a": 3.807, "c": 46.807}, "sites": [["Zn", "3a", 0, 0, 0], ["Zn", "3a", 0, 0, 0.1334], ["Zn", "3a", 0, 0, 0.2667], ["Zn", "3a", 0, 0, 0.4], ["Zn", "3a", 0, 0, 0.5335], ["S", "3a", 0, 0, 0.0499], ["S", "3a", 0, 0, 0.1834], ["S", "3a", 0, 0, 0.3166], ["S", "3a", 0, 0, 0.45], ["S", "3a", 0, 0, 0.5834]], "relaxed_in": "r²SCAN", "starting_structure": "a measured one from the Crystallography Open Database"}, "ground_state": {"method": "r²SCAN", "program": "dft", "energy_above_hull_meV_per_atom": 0, "magnetic_order": "none"}, "notes_on_the_results": {"notes": ["The bands are r²SCAN's, corrected by a fit to HSE06's own levels at 39 k-points. Near the edges the fit misses a point that is left out of it by about 3 meV, on average.", "The bands have a gap of 3.40 eV, against a gap of 2.74 eV in r²SCAN with spin–orbit coupling.", "The sums count the calculated bands' states within 1.2 eV of the band edges, with BoltzTraP2's limit on the Fermi function's argument (fd._FD_XMAX) set to 60. For the second set, our script finds the mean squared velocity at each energy in bins of 0.005 meV, on up to eight randomly shifted k-meshes.", "BoltzTraP2 interpolated the bands from 228 k-points that symmetry leaves distinct, and misses further points near the edges by about 1 meV. The crystal's lattice planes lie up to 15.6 Å apart, so each k-point near a band edge was put on a line of 16 across the zone, at right angles to those planes. As a check, the sums were repeated with lines of half as many, and with a Fourier series that is smoother from one line to the next, each time with other random shifts. That changes the given tables of Seebeck coefficients and conductivities by 5% or less, with a coefficient's size taken as at least 86 μV/K and at most 500. Any that it changes by over 5%, or doesn't give, is null, as is an axis's coefficient wherever its conductivity is. So is any mass or power factor that rests on one, or itself changes by over 10%, or whose best doping isn't settled.", "The highest power factor is sought among the dopings of 10¹⁷ to 10²¹ per cm³ that give the coefficient the carriers' own sign, and leave the Fermi level within 0.5 eV of the gap. At 900 K it is still rising at one of those limits. At 300 K its coefficient is under 100 μV/K in size, so the carriers' own conduction of heat would leave a poor thermoelectric."]}, "run_times": {"this_property": ["r²SCAN+SOC single point with band energies, 5 runs (10 atoms, 64 k-points): from 12 s (bands at 24 k-points) to 3.0 min (bands at 80 k-points) on 16 vCPUs, summing to 6.6 min.", "r²SCAN+SOC single point with band energies, 3 runs (10 atoms, 64 k-points): from 18 s (bands at 3 k-points) to 44 s (bands at 4 k-points) on 4 vCPUs, summing to 81 s.", "Gaussian-process model of a hybrid's correction to the bands, 3 runs: 2 s each on 4 vCPUs, summing to 6 s.", "HSE06+SOC single point with band energies, 2 runs (10 atoms, 25 k-points, light settings): 2.9 min (bands at 15 k-points) and 5.5 min (bands at 19 k-points) on 16 vCPUs.", "BoltzTraP2, band interpolation and Boltzmann transport, 3 runs (10 atoms, 32 bands): from 62 s (228 irreducible k-points) to 82 s (136 irreducible k-points) on 4 vCPUs (AMD EPYC), summing to 3.6 min.", "Together these used 4.3 vCPU-hours."]}}